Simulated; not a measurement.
{"film": "amorphous Ga–Zn oxide (Ga:Zn = 1:1)", "defect": "one added H", "series": "Added H atoms in amorphous Ga–Zn oxide (Ga:Zn = 1:1), from site to site", "method": "Plane-wave PAW DFT in our DFT code, at the one k-point (¼, ¼, ¼) and at the film's own fixed lattice. r²SCAN found the structures, with the middle of a smooth cutoff at 330 eV in the searches and then at 540 eV. HSE06, DD-PBE0 and HISS are single points at those structures, at 510 eV. DD-PBE0 has 1/ε∞ = 0.306 of exact exchange, by the film's calculated ε∞, and HISS is a double range-separated hybrid. An even number of electrons was relaxed without spin, and then tested for a lower magnetic state in r²SCAN, but in the hybrids only at saddles with a narrow gap. \"HSE06, relaxed\" is no single point, but has each structure converged again in HSE06. At each charge DFT relaxed starting structures about the site, and for a full shell that stayed there a learned potential proposed more. The lowest form at the site was taken, which needn't be the lowest in the cell. Where hops were searched, it then settled, step by step, into any lower minimum that it reaches with its electrons kept, either over less than 0.2 eV or, if that minimum is no hop away, by a way no higher than its lowest hop. Values are for the settled form unless they say otherwise. H was searched throughout one sphere, of radius 3.5 Å about an O, so its forms lie at different places. At +1 it's a hydroxyl. At −1 it was searched as H⁻ on metal, and separately as a hydroxyl beside two electrons that metals trap within 4.2 Å of the H, and a level takes the lower of those in each method unless it says otherwise. That second search mostly began by drawing two metals together as the O between them made way. It had no learned potential, hops or settling, so how fast its form arises is unknown, and charge 0 wasn't started from it. A hop moves an O or H by over 1.5 Å to another site, or changes what an H is bonded to. It keeps any trapped electrons at every minimum and saddle on its way, and in r²SCAN has a barrier back of at least 0.15 eV. Its barrier is r²SCAN's highest saddle over the start, with no zero-point energy or correction for images. Where it has several, those within 0.1 eV of that one were tested too, and some lower ones, as where its prefactor is large. Its rate adds the waiting time over any of them that lengthens the wait by a quarter or more in some method. An untested one may still be the slowest. A rate is along that one way, and counts no time in any minimum but the start. A hop's end may fall further. A single hop may be undone, so these aren't the activation energies of diffusion. Climbing-image nudged elastic bands (NEBs) ran towards the likeliest neighbouring minima. A saddle was sought at each hump, and any that converged was relaxed down both sides, until saddles, or NEBs with no hump, joined the two ends, or a few rounds had run. The lowest hops found are given, with each sort of end in turn. Rates are from harmonic transition-state theory with quantum modes and no thermal expansion, times Skodje and Truhlar's tunnelling factor for a parabolic barrier. A prefactor is one saddle's rate divided by exp(−barrier/kT), so it includes the zero-point energy, which the barrier leaves out. Every method's rate has r²SCAN's prefactor, in which any other mode within 15 cm⁻¹ of zero counts as 15. The modes are the whole cell's, at the lower cutoff. Structures and charges are r²SCAN's. In, Ga and Zn count as bonded to O within 2.65, 2.35 and 2.5 Å, and to H within 2.45, 2.2 and 2.25. A bond to O is broken or made if it passes that by 0.15 Å on both sides. Coordinates are in Å from the O, the vacant site, the H or the middle of two H.", "film's_making": "The film is modelled by 8 cubic, periodic and stoichiometric cells of 162 atoms, with no surface and no hydrogen of their own. A learned potential cooled each from a melt, at 10 K/ps from 1,900 to 700 K, at no pressure. r²SCAN relaxed the cells to zero pressure, though a cube keeps a shear stress of about 1 GPa, and aged them: it put a vacancy (neutral, and +2) or a proton at each O, or a hydride beside each metal atom, relaxed, undid that and relaxed again, and kept any form that was over 0.04 eV lower with no O–O or metal–metal bond. A wider search can still find lower ones. A sputtered or ALD film isn't made so, and its structure may differ.", "known_errors": "At 34 sites r²SCAN's search was repeated with twice the effort and another seed. Of their 50 lowest barriers, 37 stayed within 0.05 eV. The rest moved by a median of 24%, and three several-fold, mostly as the defect began in another form. At the full cutoff and with opposite finite differences, 12 hops' r²SCAN prefactors moved by 0.08 of a decade (root mean square; 20%), but the harmonic approximation itself wasn't tested. Converged again in cells eight times as large, in r²SCAN at the lower cutoff, 61 barriers moved by 0.10 eV (root mean square; 12% of their mean), and most where the defect rearranges the film widely. Nine more had saddles whose filled level lay over r²SCAN's conduction edge or within 0.3 eV of it, and at least four of those ionised. Even with their electrons kept at the defect, the nine fell by 25% on average (17% in HSE06 at those structures), and two by over 75%. At the same structures, 31 r²SCAN barriers differed in VASP by 0.05 eV (root mean square; 6%). Against the RPA at the same structures, 36 barriers of defects with H were on average 12% lower in r²SCAN, and 7 to 8% in HSE06 and DD-PBE0, while HISS's scattered by 12%. For 24 of bare vacancies, the root mean square difference was 5% in HSE06 and DD-PBE0, 10% in r²SCAN and 14% in HISS. ", "lab_check": "We found no measurement of single hops in a film, or of H⁻'s, so only H⁺'s long-range diffusion was tested. For H⁺ in crystalline In₂O₃, HSE06's diffusivity at 450 °C was 6 times the measured one, within our bar of 30 times, but its activation energy was 44% (0.21 eV) too high, which misses our bar of 25%. In amorphous InGaZnO₄, HSE06's diffusivity (a geometric mean of eight cells) was off from four measured ones by a factor of 12 (from the logarithms' root mean square), within the bar of 30, being about 12 times too low at 100 °C and 19 times too high at 400. Its activation energy was 54% (0.44 eV) over the slope through those four, which misses the bar of 25%, and the other methods' were 46 to 68% over. The search was widened after the first comparison, in which HSE06 had a factor of 14 and 61%. The four are from one study, by way of a later paper's figure, of films rich in H whose ratio we took to be 1:1:1, and don't lie on one line: deuterium's slope up to 200 °C is 0.89 eV, and H's from 300 °C is 1.29. In crystalline ZnO, where we set no bar as measured slopes disagree, HSE06's diffusivity at 300 °C was about 85 times two measured ones, which traps may lower. Models of films' anneals and transistors' drift that were built on like calculations have missed their tests against measurements.", "cell": {"atoms": "Ga36 Zn36 O90", "side_Å": 12.61, "film's_density_g/cm³": 5.17}, "site": "cell 1, site 110, an O that was chosen at random, apart from its cell's others", "charges": [{"charge": "+1", "start": {"hydrogen_is": "a hydroxyl", "hydrogen": [{"nearest_O_Å": 1.028, "next_O_Å": 1.52, "between_those_O_Å": 2.53, "nearest_O's_metals": "Ga at 1.85 Å (4 O), Ga at 1.88 Å (4 O)", "Bader_charge_e": 0.64}]}, "search": "18 relaxations at neighbouring places, 34 NEBs and 43 saddles, after pooling with another search in this cell", "hops": [{"hop": "the proton moves to another O", "saddles_on_the_way": 4, "at_the_highest": "H turns on its O", "H_moves_Å": [5.29], "film's_change": {"furthest_move": "Ga by 0.51 Å", "move_over_0.5_Å": "1 Ga", "bonds_broken": "1 Ga–O"}, "saddle": {"its_unstable_mode_moves_most": "H", "hydrogen": [{"nearest_O_Å": 0.964, "next_O_Å": 2.14, "between_those_O_Å": 2.81, "nearest_O's_metals": "Ga at 1.93 Å (4 O), Ga at 1.99 Å (4 O)", "Bader_charge_e": 0.58}], "atoms_within_3.5_Å_of_the_moving_H_xyz": "H 0.00 0.00 0.00; O 0.12 0.95 0.13; O -0.12 -1.46 1.56; Ga 0.58 -2.13 -0.08; O 0.06 -1.42 -1.70; Ga -1.64 1.46 0.73; Ga 1.95 1.54 -0.40; Ga 0.88 -0.14 -2.76; O -2.60 -1.37 -0.22; O 2.35 -1.89 0.29; O 2.35 0.58 -1.93; O -2.80 1.38 -0.72; Ga 0.71 -0.85 3.11; O -0.28 1.34 -3.02; O -2.68 0.69 2.05", "imaginary_wavenumber_cm⁻¹": 543}, "end": {"hydrogen_is": "a hydroxyl", "hydrogen": [{"nearest_O_Å": 0.984, "next_O_Å": 1.8, "between_those_O_Å": 2.72, "nearest_O's_metals": "Ga at 1.93 Å (4 O), Ga at 2.00 Å (4 O)", "Bader_charge_e": 0.6}]}, "end_over_the_start_eV": {"r²SCAN": 0.69, "HSE06": 0.66, "DD-PBE0": 0.63, "HISS": 0.57, "HSE06, relaxed": 0.66}, "barrier_eV": {"r²SCAN": 0.85, "HSE06": 0.84, "DD-PBE0": 0.8, "HISS": 0.71, "HSE06, relaxed": 0.84}, "barrier's_range_across_methods": {"eV": 0.14, "percent_of_their_mean": 17}, "zero-point_change_eV": 0.04, "rates": {"100 °C": {"prefactor_THz": 6.9, "log10_of_the_rate_per_second": {"r²SCAN": 1.4, "HSE06": 1.5, "DD-PBE0": 2.0, "HISS": 3.2, "HSE06, relaxed": 1.5}, "range_in_decades": 1.9, "H's_rate_over_D's": 1.1}, "250 °C": {"prefactor_THz": 11.0, "log10_of_the_rate_per_second": {"r²SCAN": 4.8, "HSE06": 4.9, "DD-PBE0": 5.3, "HISS": 6.2, "HSE06, relaxed": 4.9}, "range_in_decades": 1.3, "H's_rate_over_D's": 1.1}, "400 °C": {"prefactor_THz": 14.0, "log10_of_the_rate_per_second": {"r²SCAN": 6.8, "HSE06": 6.9, "DD-PBE0": 7.2, "HISS": 7.8, "HSE06, relaxed": 6.9}, "range_in_decades": 1.0, "H's_rate_over_D's": 1.1}}}, {"hop": "the proton moves to another O", "saddles_on_the_way": 3, "at_the_highest": "a rearrangement on the way", "H_moves_Å": [3.52], "film's_change": {"furthest_move": "Zn by 0.80 Å", "move_over_0.5_Å": "1 Zn", "bonds_broken": "1 Zn–O", "bonds_made": "1 Zn–O"}, "saddle": {"its_unstable_mode_moves_most": "Zn", "hydrogen": [{"nearest_O_Å": 0.995, "next_O_Å": 1.88, "between_those_O_Å": 2.81, "nearest_O's_metals": "Ga at 1.91 Å (4 O), Zn at 2.05 Å (4 O), Zn at 2.11 Å (4 O)", "Bader_charge_e": 0.62}], "moving_O's_metals": "Zn at 1.89 Å (4 O), Zn at 2.00 Å (4 O), Zn at 2.01 Å (4 O), Ga at 2.34 Å (5 O), Zn at 2.49 Å (5 O)", "atoms_within_3.5_Å_of_the_moving_O_xyz": "O 0.00 0.00 0.00; Zn 1.03 1.58 -0.19; Zn -0.90 0.25 -1.76; Zn -1.46 0.30 1.35; Ga 1.35 -1.37 1.34; Zn -0.45 -2.29 -0.87; H -1.50 2.28 -0.44; O 0.16 -2.68 0.87; O -0.67 2.82 -0.28; O -2.09 -1.38 -1.53; O 1.12 -1.92 -2.01; O 2.91 -0.81 0.44; O -2.85 1.08 0.04; O 0.96 -0.59 2.93; O 1.79 2.14 1.57; O -2.23 -1.33 1.92; O -1.00 1.68 2.61; O 0.64 0.90 -3.14; O 2.73 1.92 -1.04", "imaginary_wavenumber_cm⁻¹": 38}, "end": {"hydrogen_is": "a hydroxyl", "hydrogen": [{"nearest_O_Å": 0.972, "next_O_Å": 2.31, "between_those_O_Å": 3.14, "nearest_O's_metals": "Ga at 1.93 Å (4 O), Zn at 2.03 Å (4 O), Zn at 2.14 Å (4 O)", "Bader_charge_e": 0.57}]}, "end_over_the_start_eV": {"r²SCAN": 1.11, "HSE06": 1.18, "DD-PBE0": 1.19, "HISS": 1.2, "HSE06, relaxed": 1.18}, "barrier_eV": {"r²SCAN": 1.34, "HSE06": 1.44, "DD-PBE0": 1.5, "HISS": 1.62}, "barrier's_range_across_methods": {"eV": 0.28, "percent_of_their_mean": 19}, "zero-point_change_eV": -0.03, "rates": {"100 °C": {"prefactor_THz": 5.9, "log10_of_the_rate_per_second": {"r²SCAN": -5.3, "HSE06": -6.7, "DD-PBE0": -7.5, "HISS": -9.1}, "range_in_decades": 3.8, "H's_rate_over_D's": 0.8}, "250 °C": {"prefactor_THz": 5.8, "log10_of_the_rate_per_second": {"r²SCAN": -0.1, "HSE06": -1.1, "DD-PBE0": -1.7, "HISS": -2.9}, "range_in_decades": 2.7, "H's_rate_over_D's": 0.9}, "400 °C": {"prefactor_THz": 6.0, "log10_of_the_rate_per_second": {"r²SCAN": 2.8, "HSE06": 2.0, "DD-PBE0": 1.5, "HISS": 0.6}, "range_in_decades": 2.1, "H's_rate_over_D's": 0.9}}, "notes": ["At the saddle, a run in relaxed HSE06 failed."]}, {"hop": "the proton moves to another O", "saddles_on_the_way": 3, "at_the_highest": "a rearrangement on the way", "H_moves_Å": [4.17], "film's_change": {"furthest_move": "O by 0.38 Å", "bonds_made": "1 Zn–O"}, "saddle": {"its_unstable_mode_moves_most": "H", "hydrogen": [{"nearest_O_Å": 0.983, "next_O_Å": 1.74, "between_those_O_Å": 2.66, "nearest_O's_metals": "Ga at 1.94 Å (4 O), Zn at 2.01 Å (4 O), Ga at 2.31 Å (6 O)", "Bader_charge_e": 0.58}], "atoms_within_3.5_Å_of_the_moving_H_xyz": "H 0.00 0.00 0.00; O -0.88 -0.03 0.44; O 1.15 -0.39 -1.24; Ga -0.79 -0.20 -1.86; Ga -0.03 0.41 2.12; Zn 1.99 -1.14 0.49; O -0.75 1.75 -1.55; O 0.83 -1.19 2.15; Zn -1.72 -1.85 0.59; O -1.31 -2.04 -1.39; O 0.82 1.95 1.83; Ga 2.37 2.06 0.97; Ga 0.93 2.61 -1.92; O 3.20 0.37 1.14; O -1.60 0.76 2.99", "imaginary_wavenumber_cm⁻¹": 60}, "end": {"hydrogen_is": "a hydroxyl", "hydrogen": [{"nearest_O_Å": 0.975, "next_O_Å": 1.98, "between_those_O_Å": 2.56, "nearest_O's_metals": "Ga at 1.95 Å (4 O), Ga at 2.02 Å (5 O), Zn at 2.18 Å (5 O)", "Bader_charge_e": 0.57}]}, "end_over_the_start_eV": {"r²SCAN": 1.2, "HSE06": 1.23, "DD-PBE0": 1.24, "HISS": 1.28, "HSE06, relaxed": 1.23}, "barrier_eV": {"r²SCAN": 1.36, "HSE06": 1.39, "DD-PBE0": 1.42, "HISS": 1.47, "HSE06, relaxed": 1.39}, "barrier's_range_across_methods": {"eV": 0.12, "percent_of_their_mean": 8}, "zero-point_change_eV": -0.01, "rates": {"100 °C": {"prefactor_THz": 12.0, "log10_of_the_rate_per_second": {"r²SCAN": -5.2, "HSE06": -5.8, "DD-PBE0": -6.1, "HISS": -6.8, "HSE06, relaxed": -5.8}, "range_in_decades": 1.6, "H's_rate_over_D's": 0.8}, "250 °C": {"prefactor_THz": 15.0, "log10_of_the_rate_per_second": {"r²SCAN": 0.1, "HSE06": -0.3, "DD-PBE0": -0.5, "HISS": -1.0, "HSE06, relaxed": -0.3}, "range_in_decades": 1.1, "H's_rate_over_D's": 0.8}, "400 °C": {"prefactor_THz": 17.0, "log10_of_the_rate_per_second": {"r²SCAN": 3.1, "HSE06": 2.8, "DD-PBE0": 2.6, "HISS": 2.2, "HSE06, relaxed": 2.8}, "range_in_decades": 0.9, "H's_rate_over_D's": 0.9}}}, {"hop": "the proton moves to another O", "saddles_on_the_way": 3, "H_moves_Å": [4.07], "film's_change": {"furthest_move": "Ga by 0.45 Å", "bonds_broken": "1 Ga–O", "bonds_made": "1 Ga–O"}, "saddle": {"its_unstable_mode_moves_most": "H", "hydrogen": [{"nearest_O_Å": 1.216, "next_O_Å": 1.27, "between_those_O_Å": 2.48, "nearest_O's_metals": "Ga at 1.89 Å (4 O), Zn at 2.11 Å (5 O), Ga at 2.21 Å (6 O)", "Bader_charge_e": 0.6}], "atoms_within_3.5_Å_of_the_moving_H_xyz": "H 0.00 0.00 0.00; O 0.18 -0.89 -0.81; O -0.21 0.75 1.00; Ga 1.50 1.35 1.08; Zn 1.09 -1.88 0.82; Ga -1.24 -0.44 1.94; O -1.80 1.17 -1.30; Ga -1.97 -0.83 -1.33; O 1.45 2.01 -0.65; O -2.38 -0.81 0.54; Ga -0.09 1.99 -1.65; O 2.28 -0.30 1.44; Ga 1.50 -1.08 -2.14; O -0.25 -1.91 2.32; O 0.46 1.08 -3.20", "imaginary_wavenumber_cm⁻¹": 990}, "end": {"hydrogen_is": "a hydroxyl", "hydrogen": [{"nearest_O_Å": 0.984, "next_O_Å": 1.91, "between_those_O_Å": 2.88, "nearest_O's_metals": "Ga at 1.88 Å (4 O), Zn at 2.08 Å (4 O)", "Bader_charge_e": 0.59}]}, "end_over_the_start_eV": {"r²SCAN": 0.79, "HSE06": 0.81, "DD-PBE0": 0.81, "HISS": 0.83, "HSE06, relaxed": 0.81}, "barrier_eV": {"r²SCAN": 1.37, "HSE06": 1.44, "DD-PBE0": 1.47, "HISS": 1.58, "HSE06, relaxed": 1.44}, "barrier's_range_across_methods": {"eV": 0.22, "percent_of_their_mean": 15}, "zero-point_change_eV": -0.11, "rates": {"100 °C": {"prefactor_THz": 350.0, "log10_of_the_rate_per_second": {"r²SCAN": -3.9, "HSE06": -4.9, "DD-PBE0": -5.4, "HISS": -6.9, "HSE06, relaxed": -4.9}, "range_in_decades": 2.9, "H's_rate_over_D's": 3.7}, "250 °C": {"prefactor_THz": 120.0, "log10_of_the_rate_per_second": {"r²SCAN": 0.9, "HSE06": 0.2, "DD-PBE0": -0.1, "HISS": -1.2, "HSE06, relaxed": 0.2}, "range_in_decades": 2.1, "H's_rate_over_D's": 2.4}, "400 °C": {"prefactor_THz": 70.0, "log10_of_the_rate_per_second": {"r²SCAN": 3.6, "HSE06": 3.1, "DD-PBE0": 2.8, "HISS": 2.0, "HSE06, relaxed": 3.1}, "range_in_decades": 1.6, "H's_rate_over_D's": 2.0}}}]}, {"charge": "−1", "start": {"hydrogen_is": "H on metal", "hydrogen": [{"nearest_O_Å": 2.565, "its_metals": "Zn at 1.66 Å (3 O), Zn at 1.88 Å (4 O)", "Bader_charge_e": -0.45}]}, "search": "22 relaxations at neighbouring places, 12 NEBs and 16 saddles", "ionising": "It can give electrons to the conduction band, as it becomes a hydroxyl. In r²SCAN the lowest such way found has its top 1.13 eV over the start. That is only an upper bound, and has no rate, since the band lies well over its true edge at this k-point. That way is lower than any hop that was found at this charge, so in r²SCAN it would probably ionise first.", "hops": [{"hop": "H moves among the metals", "saddles_on_the_way": 1, "H_moves_Å": [3.23], "film's_change": {"furthest_move": "O by 1.26 Å", "move_over_0.5_Å": "1 O", "bonds_broken": "1 Ga–O", "bonds_made": "1 Zn–O"}, "saddle": {"its_unstable_mode_moves_most": "H", "hydrogen": [{"nearest_O_Å": 2.31, "its_metals": "Zn at 1.62 Å (4 O), Zn at 1.98 Å (4 O)", "Bader_charge_e": -0.41}], "atoms_within_3.5_Å_of_the_moving_H_xyz": "H 0.00 0.00 0.00; Zn -0.65 1.26 0.79; Zn 1.11 -1.64 -0.09; O -0.66 -1.91 -1.11; O 1.27 1.98 0.16; O -2.17 0.02 1.13; O 1.32 -1.04 1.83; O 2.05 -0.52 -1.44; Zn 0.29 -0.76 -2.47; Zn 1.66 0.91 1.84; Zn -2.02 -1.69 0.26; Ga 2.34 1.27 -1.19; O -0.62 0.85 -2.79; O 0.06 1.86 2.71; Ga -0.14 -1.75 2.81; O -2.16 2.64 0.74", "imaginary_wavenumber_cm⁻¹": 92}, "end": {"hydrogen_is": "H on metal", "hydrogen": [{"nearest_O_Å": 2.217, "its_metals": "Ga at 1.62 Å (4 O), Zn at 1.85 Å (4 O)", "Bader_charge_e": -0.46}]}, "end_over_the_start_eV": {"r²SCAN": 0.97, "HSE06": 0.94, "DD-PBE0": 0.95, "HISS": 0.98, "HSE06, relaxed": 0.94}, "barrier_eV": {"r²SCAN": 1.58, "HSE06": 1.58, "DD-PBE0": 1.58, "HISS": 1.62, "HSE06, relaxed": 1.58}, "barrier's_range_across_methods": {"eV": 0.04, "percent_of_their_mean": 3}, "zero-point_change_eV": 0.01, "rates": {"100 °C": {"prefactor_THz": 4.8, "log10_of_the_rate_per_second": {"r²SCAN": -8.7, "HSE06": -8.6, "DD-PBE0": -8.7, "HISS": -9.1, "HSE06, relaxed": -8.6}, "range_in_decades": 0.6, "H's_rate_over_D's": 1.0}, "250 °C": {"prefactor_THz": 5.6, "log10_of_the_rate_per_second": {"r²SCAN": -2.5, "HSE06": -2.4, "DD-PBE0": -2.5, "HISS": -2.8, "HSE06, relaxed": -2.4}, "range_in_decades": 0.4, "H's_rate_over_D's": 1.0}, "400 °C": {"prefactor_THz": 6.0, "log10_of_the_rate_per_second": {"r²SCAN": 0.9, "HSE06": 1.0, "DD-PBE0": 0.9, "HISS": 0.7, "HSE06, relaxed": 1.0}, "range_in_decades": 0.3, "H's_rate_over_D's": 1.0}}}, {"hop": "from H on metal to a hydroxyl", "saddles_on_the_way": 1, "H_moves_Å": [2.0], "film's_change": {"furthest_move": "Zn by 1.14 Å", "move_over_0.5_Å": "2 Zn and 1 O", "bonds_broken": "3 Zn–O", "bonds_made": "2 Zn–O"}, "saddle": {"its_unstable_mode_moves_most": "H", "hydrogen": [{"nearest_O_Å": 1.417, "next_O_Å": 2.65, "between_those_O_Å": 3.26, "nearest_O's_metals": "Ga at 1.80 Å (4 O), Zn at 1.88 Å (4 O)", "its_metals": "Zn at 1.65 Å (3 O), Zn at 1.75 Å (3 O)", "Bader_charge_e": -0.04}], "atoms_within_3.5_Å_of_the_moving_H_xyz": "H 0.00 0.00 0.00; O 0.37 1.10 0.82; Zn -1.02 -1.21 -0.47; Zn 1.48 -0.90 -0.22; Ga 0.30 2.36 -0.47; O 0.97 -2.07 1.33; O -1.08 1.92 -1.64; O -2.29 -1.02 1.13; Zn -0.46 1.30 2.50; Zn -0.68 -1.67 2.36; O -1.83 -0.92 -2.24; O 1.66 -0.95 -2.42; O 3.28 -0.08 -0.11; Zn -0.10 -1.30 -3.10; O 1.90 2.35 -1.52; Ga -2.48 0.84 -2.19", "imaginary_wavenumber_cm⁻¹": 858}, "end": {"hydrogen_is": "a hydroxyl", "hydrogen": [{"nearest_O_Å": 0.992, "next_O_Å": 2.67, "between_those_O_Å": 3.39, "nearest_O's_metals": "Ga at 1.85 Å (4 O), Zn at 1.91 Å (4 O)", "Bader_charge_e": 0.49}], "trapped_electrons": {"of_the_highest_filled_level": "Zn with 3 O has 18% (and gains 0.59 e), Zn with 3 O has 15% (and gains 0.41 e)", "closest_of_those_metals": "Zn–Zn at 2.41 Å, against 2.79 in the perfect film"}}, "end_over_the_start_eV": {"r²SCAN": 1.13, "HSE06": 1.15, "DD-PBE0": 1.23, "HISS": 1.39, "HSE06, relaxed": 1.14}, "barrier_eV": {"r²SCAN": 1.61, "HSE06": 1.72, "DD-PBE0": 1.81, "HISS": 1.96, "HSE06, relaxed": 1.72}, "barrier's_range_across_methods": {"eV": 0.35, "percent_of_their_mean": 20}, "zero-point_change_eV": -0.06, "rates": {"100 °C": {"prefactor_THz": 77.0, "log10_of_the_rate_per_second": {"r²SCAN": -7.9, "HSE06": -9.4, "DD-PBE0": -10.6, "HISS": -12.6, "HSE06, relaxed": -9.3}, "range_in_decades": 4.7, "H's_rate_over_D's": 2.0}, "250 °C": {"prefactor_THz": 46.0, "log10_of_the_rate_per_second": {"r²SCAN": -1.8, "HSE06": -2.9, "DD-PBE0": -3.8, "HISS": -5.2, "HSE06, relaxed": -2.9}, "range_in_decades": 3.4, "H's_rate_over_D's": 1.6}, "400 °C": {"prefactor_THz": 37.0, "log10_of_the_rate_per_second": {"r²SCAN": 1.5, "HSE06": 0.7, "DD-PBE0": 0.0, "HISS": -1.1, "HSE06, relaxed": 0.7}, "range_in_decades": 2.6, "H's_rate_over_D's": 1.5}}, "notes": ["At the end, in r²SCAN, the highest filled level lies over the conduction edge or within 0.3 eV of it, so in a larger cell the band may take its electrons."]}]}], "note_on_the_runs": "A run of rough relaxations has up to four, with the time of all and the steps of the longest.", "run_times": ["rough r²SCAN relaxations of a search, in our DFT code, 11 runs (163 atoms): 199 to 1,400 s each on 4 vCPUs (AMD EPYC, Intel Xeon).", "rough r²SCAN bands, with their saddles and descents, in our DFT code, 46 runs (163 atoms): 277 to 5,260 s each on 4 vCPUs (AMD EPYC, Intel Xeon).", "a rough r²SCAN saddle and its descents, in our DFT code (163 atoms): 267 s on 4 vCPUs (AMD EPYC).", "r²SCAN saddle search and single point, in our DFT code, 7 runs (163 atoms): 368 to 631 s each on 8 vCPUs (Intel Xeon).", "single points in HSE06, DD-PBE0, HISS, with the search for lower states, in our DFT code, 12 runs (163 atoms): 37 to 120 s each on one H100.", "HSE06 saddle search and single point, in our DFT code, 5 runs (163 atoms): 24 to 61 s each on one H100.", "r²SCAN relaxation and single point, in our DFT code, 6 runs (163 atoms): 271 to 602 s each on 8 vCPUs (Intel Xeon).", "HSE06 relaxation and single point, in our DFT code, 6 runs (163 atoms): 23 to 25 s each on one H100.", "the whole cell's rough r²SCAN force constants, by finite differences, in our DFT code, 8 runs (163 atoms): 156 to 202 s each on one H100."]}